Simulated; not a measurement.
{"series": "The ions of WOFₙ, in the gas", "what_changes": "the number of F ligands, n", "about": "These values are gathered from the members' own records, and the series may have further members that aren't given here. A pair of members is compared in the methods that have both. The methods disagree on it if two put it in opposite orders, each by more than any stated margin, and it's otherwise too close to tell if one is within that margin. Signs are counted likewise. A percentage is null where the mean size is within the margin. Agreement between methods doesn't show that they're right.", "quantities": [{"quantity": "the vertical ionisation energy, in eV", "methods_and_checks": ["Single points in PySCF, in a triple-zeta basis with diffuse functions (quadruple zeta for CCSD(T)), on ωB97X-D3(BJ) structures, with a shared spin–orbit shift and, unless the value is vertical, zero-point energy. A member may never have been made. The check that follows covers only the members that are marked as within it. On 24 measured vertical ionisation energies of transition metals' compounds (d⁰ and d¹⁰ halides and oxides, metallocenes and two carbonyls), ωB97M-V is off by a mean of 0.22 eV (2.3%), which passes the limit of 5% that was set beforehand, as do its trends."], "members": [{"member": "WO", "note": "The methods disagree on the spin of WO: the singlet is lower in r²SCAN-D4, by up to 0.03 eV. The relaxed WO is taken as the triplet in every method.", "ωB97M-V": 8.09, "PBE0-D3(BJ)": 7.76, "r²SCAN-D4": 7.59, "B2GP-PLYP-D3(BJ)": 7.89, "CCSD(T)": 7.95}, {"member": "WOF", "ωB97M-V": 9.43, "PBE0-D3(BJ)": 9.56, "r²SCAN-D4": 9.55, "B2GP-PLYP-D3(BJ)": 9.38, "CCSD(T)": 9.44}, {"member": "WOF2", "ωB97M-V": 9.46, "PBE0-D3(BJ)": 9.28, "r²SCAN-D4": 9.12, "B2GP-PLYP-D3(BJ)": 9.3, "CCSD(T)": 9.35}, {"member": "WOF4", "ωB97M-V": 14.09, "PBE0-D3(BJ)": 13.87, "r²SCAN-D4": 13.57, "B2GP-PLYP-D3(BJ)": 14.4, "CCSD(T)": 14.36}], "agreement": {"margin": 0.05, "all methods": {"on_each_member's_sign": {"agree": 4, "disagree": 0}, "on_each_pair's_order": {"agree": 5, "disagree": 0, "too_close_to_tell": 1}}, "PBE0-D3(BJ) against ωB97M-V": {"on_each_member's_sign": {"agree": 4, "disagree": 0}, "on_each_pair's_order": {"agree": 5, "disagree": 0, "too_close_to_tell": 1}, "mean_difference": -0.15, "mean_absolute_difference_as_percent_of_the_mean_size": 2.1, "mean_absolute_difference_in_changes_between_members_as_percent_of_their_mean_size": 7.9}, "r²SCAN-D4 against ωB97M-V": {"on_each_member's_sign": {"agree": 4, "disagree": 0}, "on_each_pair's_order": {"agree": 5, "disagree": 0, "too_close_to_tell": 1}, "mean_difference": -0.31, "mean_absolute_difference_as_percent_of_the_mean_size": 3.6, "mean_absolute_difference_in_changes_between_members_as_percent_of_their_mean_size": 11.5}, "B2GP-PLYP-D3(BJ) against ωB97M-V": {"on_each_member's_sign": {"agree": 4, "disagree": 0}, "on_each_pair's_order": {"agree": 5, "disagree": 0, "too_close_to_tell": 1}, "mean_difference": -0.025, "mean_absolute_difference_as_percent_of_the_mean_size": 1.8, "mean_absolute_difference_in_changes_between_members_as_percent_of_their_mean_size": 9.1}, "CCSD(T) against ωB97M-V": {"on_each_member's_sign": {"agree": 4, "disagree": 0}, "on_each_pair's_order": {"agree": 5, "disagree": 0, "too_close_to_tell": 1}, "mean_difference": 0.0075, "mean_absolute_difference_as_percent_of_the_mean_size": 1.3, "mean_absolute_difference_in_changes_between_members_as_percent_of_their_mean_size": 7.5}}}, {"quantity": "the adiabatic ionisation energy, in eV", "methods_and_checks": ["Single points in PySCF, in a triple-zeta basis with diffuse functions (quadruple zeta for CCSD(T)), on ωB97X-D3(BJ) structures, with a shared spin–orbit shift and, unless the value is vertical, zero-point energy. A member may never have been made. Each ion has the lowest form that any start reached. Other isomers weren't searched for, and may lie lower. The check that follows covers only the members that are marked as within it. On 23 measured adiabatic ionisation energies of transition metals' compounds (small oxides, carbonyls, Cp compounds and three monofluorides), ωB97M-V is off by a mean of 0.22 eV (2.9%), which passes the limit of 5% that was set beforehand, as do its trends."], "members": [{"member": "WO", "note": "The methods disagree on the spin of WO: the singlet is lower in r²SCAN-D4, by up to 0.03 eV. The relaxed WO is taken as the triplet in every method.", "ωB97M-V": 8.07, "PBE0-D3(BJ)": 7.74, "r²SCAN-D4": 7.58, "B2GP-PLYP-D3(BJ)": 7.88, "CCSD(T)": 7.96}, {"member": "WOF", "ωB97M-V": 8.79, "PBE0-D3(BJ)": 8.83, "r²SCAN-D4": 8.74, "B2GP-PLYP-D3(BJ)": 8.68, "CCSD(T)": 8.8}, {"member": "WOF2", "ωB97M-V": 9.32, "PBE0-D3(BJ)": 9.12, "r²SCAN-D4": 8.98, "B2GP-PLYP-D3(BJ)": 9.18, "CCSD(T)": 9.27}, {"member": "WOF4", "ωB97M-V": 12.84, "PBE0-D3(BJ)": 12.68, "r²SCAN-D4": 12.54, "B2GP-PLYP-D3(BJ)": 13.09, "CCSD(T)": 13.08}], "agreement": {"margin": 0.05, "all methods": {"on_each_member's_sign": {"agree": 4, "disagree": 0}, "on_each_pair's_order": {"agree": 6, "disagree": 0}}, "PBE0-D3(BJ) against ωB97M-V": {"on_each_member's_sign": {"agree": 4, "disagree": 0}, "on_each_pair's_order": {"agree": 6, "disagree": 0}, "mean_difference": -0.163, "mean_absolute_difference_as_percent_of_the_mean_size": 1.9, "mean_absolute_difference_in_changes_between_members_as_percent_of_their_mean_size": 7.7}, "r²SCAN-D4 against ωB97M-V": {"on_each_member's_sign": {"agree": 4, "disagree": 0}, "on_each_pair's_order": {"agree": 6, "disagree": 0}, "mean_difference": -0.295, "mean_absolute_difference_as_percent_of_the_mean_size": 3.0, "mean_absolute_difference_in_changes_between_members_as_percent_of_their_mean_size": 9.2}, "B2GP-PLYP-D3(BJ) against ωB97M-V": {"on_each_member's_sign": {"agree": 4, "disagree": 0}, "on_each_pair's_order": {"agree": 6, "disagree": 0}, "mean_difference": -0.0475, "mean_absolute_difference_as_percent_of_the_mean_size": 1.8, "mean_absolute_difference_in_changes_between_members_as_percent_of_their_mean_size": 9.1}, "CCSD(T) against ωB97M-V": {"on_each_member's_sign": {"agree": 4, "disagree": 0}, "on_each_pair's_order": {"agree": 6, "disagree": 0}, "mean_difference": 0.0225, "mean_absolute_difference_as_percent_of_the_mean_size": 1.1, "mean_absolute_difference_in_changes_between_members_as_percent_of_their_mean_size": 7.5}}}, {"quantity": "the adiabatic electron affinity, in eV", "methods_and_checks": ["Single points in PySCF, in a triple-zeta basis with diffuse functions (quadruple zeta for CCSD(T)), on ωB97X-D3(BJ) structures, with a shared spin–orbit shift and, unless the value is vertical, zero-point energy. A member may never have been made. Each ion has the lowest form that any start reached. Other isomers weren't searched for, and may lie lower. The check that follows covers only the members that are marked as within it. On 36 measured adiabatic electron affinities of transition metals' compounds (mostly oxides and carbonyls, with only two halides), ωB97M-V is off by a mean of 0.20 eV (9.8%), which passes the limit of 12% that was set beforehand, as do its trends."], "members": [{"member": "WO", "note": "It's within the check. The methods disagree on the spin of WO: the singlet is lower in r²SCAN-D4, by up to 0.03 eV. The relaxed WO is taken as the triplet in every method. The spin–orbit shift, which is only rough for a transition metal's ions, is 0.10 eV for this value.", "ωB97M-V": 0.99, "PBE0-D3(BJ)": 1.05, "r²SCAN-D4": 1.16, "B2GP-PLYP-D3(BJ)": 0.84, "CCSD(T)": 0.93}, {"member": "WOF", "note": "The methods disagree on the spin of WOF⁻: the singlet is lower in r²SCAN-D4, by up to 0.08 eV. The relaxed WOF⁻ is taken as the triplet in every method.", "ωB97M-V": 1.93, "PBE0-D3(BJ)": 1.6, "r²SCAN-D4": 1.44, "B2GP-PLYP-D3(BJ)": 1.8, "CCSD(T)": 1.84}, {"member": "WOF2", "ωB97M-V": 1.51, "PBE0-D3(BJ)": 1.53, "r²SCAN-D4": 1.49, "B2GP-PLYP-D3(BJ)": 1.47, "CCSD(T)": 1.52}, {"member": "WOF4", "ωB97M-V": 2.49, "PBE0-D3(BJ)": 2.3, "r²SCAN-D4": 2.05, "B2GP-PLYP-D3(BJ)": 2.29, "CCSD(T)": 2.42}], "agreement": {"margin": 0.05, "all methods": {"on_each_member's_sign": {"agree": 4, "disagree": 0}, "on_each_pair's_order": {"agree": 5, "disagree": 0, "too_close_to_tell": 1}}, "PBE0-D3(BJ) against ωB97M-V": {"on_each_member's_sign": {"agree": 4, "disagree": 0}, "on_each_pair's_order": {"agree": 6, "disagree": 0}, "mean_difference": -0.11, "mean_absolute_difference_as_percent_of_the_mean_size": 8.7, "mean_absolute_difference_in_changes_between_members_as_percent_of_their_mean_size": 28.0}, "r²SCAN-D4 against ωB97M-V": {"on_each_member's_sign": {"agree": 4, "disagree": 0}, "on_each_pair's_order": {"agree": 5, "disagree": 0, "too_close_to_tell": 1}, "mean_difference": -0.195, "mean_absolute_difference_as_percent_of_the_mean_size": 16.2, "mean_absolute_difference_in_changes_between_members_as_percent_of_their_mean_size": 48.8}, "B2GP-PLYP-D3(BJ) against ωB97M-V": {"on_each_member's_sign": {"agree": 4, "disagree": 0}, "on_each_pair's_order": {"agree": 6, "disagree": 0}, "mean_difference": -0.13, "mean_absolute_difference_as_percent_of_the_mean_size": 7.5, "mean_absolute_difference_in_changes_between_members_as_percent_of_their_mean_size": 10.2}, "CCSD(T) against ωB97M-V": {"on_each_member's_sign": {"agree": 4, "disagree": 0}, "on_each_pair's_order": {"agree": 6, "disagree": 0}, "mean_difference": -0.0525, "mean_absolute_difference_as_percent_of_the_mean_size": 3.3, "mean_absolute_difference_in_changes_between_members_as_percent_of_their_mean_size": 6.3}}}, {"quantity": "the peak of the total cross section for ionisation by electrons, in Å²", "methods_and_checks": ["The binary-encounter-Bethe (BEB) model, on PySCF's Hartree–Fock orbitals with its threshold moved to DFT's ionisation energy, or on G₀W₀'s levels from ωB97X-D3(BJ). Both have core potentials beyond Ne. On 1 measured peak cross section of a transition metal's compound, BEB on Hartree–Fock's levels is off by 0.30 Å² (2.0%), but that is too few to judge."], "members": [{"member": "WO", "note": "The methods disagree on the spin of WO: the singlet is lower in r²SCAN-D4, by up to 0.03 eV. The relaxed WO is taken as the triplet in every method.", "BEB on Hartree–Fock's levels": 6.37, "BEB on G₀W₀'s levels": 7.66}, {"member": "WOF", "BEB on Hartree–Fock's levels": 6.62, "BEB on G₀W₀'s levels": 7.85}, {"member": "WOF2", "BEB on Hartree–Fock's levels": 7.14, "BEB on G₀W₀'s levels": 8.42}, {"member": "WOF4", "BEB on Hartree–Fock's levels": 8.11, "BEB on G₀W₀'s levels": 9.81}], "agreement": {"BEB on G₀W₀'s levels against BEB on Hartree–Fock's levels": {"on_each_member's_sign": {"agree": 4, "disagree": 0}, "on_each_pair's_order": {"agree": 6, "disagree": 0}, "mean_difference": 1.38, "mean_absolute_difference_as_percent_of_the_mean_size": 19.5, "mean_absolute_difference_in_changes_between_members_as_percent_of_their_mean_size": 24.7}}}, {"quantity": "the mean static electronic polarisability, in Å³", "methods_and_checks": ["ωB97M-V without its VV10 term, in PySCF, with all electrons in x2c-TZVPPall and diffuse functions. The polarisability is the electronic part alone, from the dipole in small static fields. The check that follows covers only the members that are marked as within it. On 16 measured polarisabilities (of hydrides, halides, three metallocenes and OsO4), ωB97M-V is off by a mean of 0.31 Å³ (3.6%), which passes the limit of 6% that was set beforehand, as do its trends."], "members": [{"member": "WO", "note": "The methods disagree on the spin of WO: the singlet is lower in r²SCAN-D4, by up to 0.03 eV. The relaxed WO is taken as the triplet in every method.", "ωB97M-V": 9.79}, {"member": "WOF", "ωB97M-V": 6.78}, {"member": "WOF2", "ωB97M-V": 6.58}, {"member": "WOF4", "ωB97M-V": 6.35}]}]}